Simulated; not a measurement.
{"formula": "CuMg(SeO4)2", "space_group": "P2_1/c", "property": "surface energy and band edges", "of": {"face": "(0 1 1)", "terminations": ["O, with O at 0.93 Å beneath it as cut", "O, with O at 1.00 Å beneath it as cut"]}, "method": {"name": "r²SCAN on a slab, with HSE06 for the band edges that are marked so", "program": "dft", "known_error": "Magnets with a gap are untested, and on ten faces of other crystals ionisation energies were on average 0.8 eV too low in r²SCAN and 0.4 eV off in HSE06, and up to 1.7 and 1.1 too low."}, "notes": ["The slab was started in the crystal's magnetic order, and no other was tried at the face.", "The band edges are the crystal's own, and leave out the face's states in the gap, which either side may hold.", "The moments are sizes, for each element's outermost atoms, however deep those lie. Each is within a sphere whose radius is about 0.4 of its atom's shortest bond, so a change in that bond at the face changes the value by that alone.", "The cut isn't flat, but goes round some atoms.", "The slab's two sides differ, so its energy and stress are their means, and any pair of numbers is in the order of the terminations.", "The slab's atoms weren't shaken in DFT, so any distortion that orders the orbitals at the face may have been missed. In our tests with a U on six faces whose ions have a choice of orbitals, shaking lowered two surface energies, by 12 and 23%.", "The slab is bare and stoichiometric. A learned potential (PET-OMat) chose its cut and starting positions, from which r²SCAN relaxed it, with its middle held. A reconstruction may have been missed.", "The remaining notes are on the crystal's structure and ground state.", "r²SCAN can choose the wrong magnetic order, or give one to a crystal that really has none."], "caution": "The crystal's structure or ground state is in some doubt; see the notes after the results.", "values": {"mean_surface_energy_J_per_m2": 0.57, "ionisation_energy_eV": [8.39, 8.18], "electron_affinity_eV": [6.65, 6.44], "ionisation_energy_hse06_eV": [9.7, 9.61], "electron_affinity_hse06_eV": [5.49, 5.39], "empty_surface_states_below_conduction_bottom_eV": 0.51, "mean_tensile_surface_stress_averaged_over_directions_N_per_m": 0.8, "outer_atoms_move_out_from_slab_middle_A": [{"O": 0.11}, {"O": 0.09}], "moment_within_spheres_of_topmost_atoms_μB": [{"Cu": 0.67}, {"Cu": 0.69}], "their_moment_within_spheres_in_the_crystal_μB": [{"Cu": 0.7}, {"Cu": 0.7}]}, "structure": {"cell": {"a": 5.024, "b": 8.845, "c": 8.061, "beta": 122.52}, "sites": [["Cu", "2a", 0, 0, 0], ["Mg", "2d", 0.5, 0, 0.5], ["Se", "4e", 0.1857, 0.1834, 0.7257], ["O", "4e", 0.1515, 0.6352, 0.9676], ["O", "4e", 0.1784, 0.127, 0.2438], ["O", "4e", 0.2455, 0.1211, 0.9357], ["O", "4e", 0.4829, 0.1284, 0.7115]], "relaxed_in": "r²SCAN", "starting_structure": "a guess, made by putting other elements into another crystal's structure, and relaxing or resizing it with learned potentials", "slab": {"atoms": 72, "thickness_A": 16.2, "surface_cell": {"a": 5.02, "b": 11.18, "gamma": 86.5}}}, "ground_state": {"method": "r²SCAN", "program": "dft", "energy_above_hull_meV_per_atom": 0, "magnetic_order": "antiferromagnetic"}, "notes_on_the_results": {"notes": ["The cut breaks 5.4 Mg–O (2.02 to 2.13 Å) and 3.6 Cu–O (1.90 to 2.01 Å) bonds per nm², besides 1.8 Cu–O (2.64 Å) contacts, for the two new faces together.", "The remaining notes are on the crystal's structure and ground state.", "Without a U, the gap in r²SCAN of a compound with moments on an open d shell can be several times too narrow."]}, "run_times": {"this_property": ["The learned potential PET-OMat, first guess at the structure, which DFT may not use (24 atoms): 9 s on 4 vCPUs (AMD EPYC).", "The learned potential PET-OMat, screening and relaxations of candidate slabs, 3 runs (at most 96 atoms): from 2.5 min (1 face) to 12 min (13 faces) on 16 vCPUs, summing to 20 min.", "r²SCAN relaxation in a fixed cell, 6 runs (spin-polarised, cell with vacuum): from 59 s (48 atoms, 8 k-points, 6 steps) to 2.2 min (120 atoms, 4 k-points, 6 steps) on 16 vCPUs, summing to 9.8 min.", "r²SCAN single point, 13 runs (spin-polarised): from 13 s (24 atoms, 63 k-points) to 3.9 min (120 atoms, 9 k-points, cell with vacuum) on 16 vCPUs, summing to 15 min.", "r²SCAN single point with band energies, 4 runs (spin-polarised): from 7 s (24 atoms, 24 k-points, bands at 1 k-point) to 6.3 min (72 atoms, 24 k-points, bands at 29 k-points, cell with vacuum) on 16 vCPUs, summing to 13 min.", "HSE06 single point with band energies (24 atoms, 24 k-points, bands at 4 k-points, spin-polarised): 41 s on 16 vCPUs (AMD EPYC).", "HSE06 single point, 3 runs (spin-polarised, cell with vacuum): from 3.0 min (72 atoms, 4 k-points) to 7.3 min (48 atoms, 8 k-points) on 16 vCPUs, summing to 15 min.", "Together these used 20 vCPU-hours.", "These runs were for 3 cuts of its faces together."]}}